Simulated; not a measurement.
{"formula": "Zr3Ni2", "space_group": "Immm", "property": "relaxed structure and formation energy", "method": {"name": "r²SCAN", "program": "dft", "known_error": "On alloys and other crystals with few anions or none in our tests, it missed measured formation enthalpies by 0.05 eV per atom and volumes by 1.5% on average. Its competing phases and elements may have used any of our builds. Put on one zero, their energies agreed within 0.13 meV per atom in nine of ten, but about one magnetic run in fifty ended in another state."}, "notes": ["A learned potential took the relaxation's first steps, and DFT finished it. No distortion of lower symmetry was looked for, except any that an order of spins or orbitals brings, so the crystal may be unstable against one.", "The hull is built from a list of measured and predicted phases of these elements, in the same method. Most of those were relaxed by a learned potential and then loosely by DFT, which in a few left the potential's cell as it was.", "In our tests the cohesive energies of 22 transition metals missed by 0.4 eV per atom on average, and a compound carries its elements' errors in proportion.", "The states at the Fermi level are averaged over about 0.1 eV.", "A label such as Zr1 counts that element's sites, in the structure's order.", "The formation energy is relative to ω-Zr (lower in r²SCAN than its usual form) and ferromagnetic fcc Ni."], "values": {"formation_energy_eV_per_atom": -0.278, "energy_above_hull_meV_per_atom": 88, "cohesive_energy_eV_per_atom": 5.55, "band_gap_eV": 0.0, "states_at_fermi_level_per_eV_per_atom": 0.86, "unenhanced_sommerfeld_coefficient_mJ_per_K2_per_mol_of_atoms": 2.03, "density_g_per_cm3": 7.15, "volume_Å3_per_atom": 18.16, "magnetic_order": "none", "dimensions_of_bonding": 3, "is_polar": false, "nearest_neighbours_Å": {"Ni–Ni": 2.4, "Zr–Ni": 2.52}, "neighbours": {"Zr1": "4 Ni at 2.52 Å and 10 Zr (4 at 3.14, 2 at 3.39 and 4 at 3.52 Å)", "Zr2": "6 Ni (4 at 2.70 and 2 at 3.23 Å) and 11 Zr at 3.14 to 3.62 Å", "Ni": "1 Ni at 2.40 Å and 8 Zr (2 at 2.52, 4 at 2.70 and 2 at 3.23 Å)"}, "lowest_mixture_of_other_formulas": [{"formula": "Zr2Ni", "space_group": "I4/mcm", "share_of_atoms": 0.6, "formation_energy_eV_per_atom": -0.305, "structure_is_from": "the Materials Project"}, {"formula": "ZrNi", "space_group": "Cmcm", "share_of_atoms": 0.4, "formation_energy_eV_per_atom": -0.456, "structure_is_from": "the Materials Project"}], "energy_above_that_mixture_meV_per_atom": 88}, "structure": {"cell": {"a": 3.393, "b": 6.121, "c": 8.747}, "sites": [["Zr", "2a", 0, 0, 0], ["Zr", "4j", 0.5, 0, 0.3021], ["Ni", "4h", 0, 0.1963, 0.5]], "relaxed_in": "r²SCAN", "before_relaxation": {"source": "a calculated one from the Alexandria database", "space_group": "Immm", "cell": {"a": 3.43, "b": 6.165, "c": 8.735}, "sites": [["Zr", "2a", 0, 0, 0], ["Zr", "4j", 0.5, 0, 0.3004], ["Ni", "4h", 0, 0.1958, 0.5]]}}, "notes_on_the_results": {"notes": ["Another structure of this formula, one from OQMD in space group P4/mbm, lies 30 meV per atom below the crystal. That structure has a formation energy of −0.308 eV per atom and 17.7 Å³ per atom, and is listed with 10 atoms in its primitive cell. On its own mesh of k-points, that structure's gap is zero in r²SCAN.", "No lower state came from starting with parallel or opposed spins."]}, "run_times": {"relaxation_and_ground_state": ["The learned potential PET-OMat, first guess at the structure, which DFT may not use (5 atoms): 9 s on 4 vCPUs (AMD EPYC).", "r²SCAN single point, 10 runs: from 7 s (5 atoms, 384 k-points, light settings) to 30 s (10 atoms, 200 k-points, spin-polarised, light settings) on 4 vCPUs (Intel Xeon), summing to 2.7 min.", "r²SCAN single point, 2 runs (10 atoms, 200 k-points, spin-polarised, light settings): 12 to 17 s each on 16 vCPUs (Intel Xeon).", "r²SCAN relaxation (5 atoms, 576 k-points, 5 steps): 14 s on 4 vCPUs (Intel Xeon).", "r²SCAN single point with band energies (5 atoms, 576 k-points, bands at 372 k-points): 21 s on 4 vCPUs (Intel Xeon).", "Together these used 22 vCPU-minutes."]}}